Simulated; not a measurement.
{"material": "amorphous SiO₂/largely crystalline HfO₂ with an oxide layer of 50% C and 50% Sr", "family": "dipole layers between amorphous silica and largely crystalline hafnia", "design": {"dopant": "C", "codopant": "Sr", "share": 50}, "added_cations_1e14_per_cm2": {"C": 3.63, "Sr": 3.63}, "method": "Learned potentials made this structure. NEP89 quenched the two films, and PET-MAD relaxed them, and then, with every mass set to 25 u, melted the middle of the stack at 5000 K, held it at 3200 K for 4.5 ps, cooled it to 1400 K in 9 ps and then to 100 K, and relaxed it. r²SCAN at 500 eV (PAW, Γ point, dipole correction) then relaxed it for up to 12 steps, towards 0.12 eV/Å. Atoms tagged 0 stayed where the potentials put them, and those tagged 2 moved as one body. The undoped stacks' and crystalline oxides' values were calculated beforehand in the DFT code, with the same PAW files. A threshold shift is the vacuum step of a blank, which is the same stack with a layer of HfO₂, less this stack's. In trials with C alone, no chain of bonds joined the silica to the hafnia in 12 of 16 cells. The shift of such a cell is that of two separate faces with the oxide between them, and not of a bonded gate stack. About half of the carbon was free CO₂.", "check_against_measurements": "This method missed its check: for six elements, differences between mean shifts were 0.32 V off, where 0.25 was allowed and predicting no change gives 0.44. That supports a large change's direction, and not its size. The other quantities are unchecked. No measured shift was compared for C. Measured with Sr alone, in other stacks: the most negative of five caps of unknown dose (Kirsch et al., Applied Physics Letters, 2008), whose shifts were 0.25 to 0.6 V in size (Sivasubramani et al., VLSI Symposium 2007).", "limits": "There is no silicon channel, gate metal or fixed charge, and the layer was put at the interface by hand. The potentials have no explicit long-range electrostatics. PET-MAD's energies favour large dipoles more than r²SCAN's do, so it probably exaggerates differences between layers. The slab's free faces can set its gap. The melt's height is fixed by an assumed volume for each oxide, which the added thickness mostly repeats.", "note": "This is one small glass. Its step scatters from glass to glass by 0.6 to 1.2 V, depending on the layer, so only the mean of many is a prediction. A state's shares are as the DFT code divides it among the atoms, and another division would give other shares.", "zero_of_the_shifts": "The blank only adds HfO₂ to HfO₂, which should shift nothing, yet its vacuum step lies 0.26 ± 0.05 V from that of the stack with no layer, for an unknown cause. So the zero of these shifts is unsure by about that much, and those from the blank were mostly more negative than the measured ones.", "threshold_shift_of_all_cells_V": {"mean": -0.908, "standard_error": 0.102, "cells": 125, "mean_from_the_stack_with_no_layer": -0.639}, "r2SCAN": {"vacuum_step_hafnia_less_silica_eV": 1.275, "slab_gap_eV": 2.872, "highest_filled_state_shares": {"O": 0.95, "Si": 0.0, "Hf": 0.04, "Sr": 0.0, "C": 0.0}, "lowest_empty_state_shares": {"O": 0.7, "Si": 0.27, "Hf": 0.0, "Sr": 0.01, "C": 0.02}, "threshold_shift_V": -2.956, "largest_force_left_eV_per_angstrom": 0.923, "dopants": {"C": {"effective_coordination_number": 2.77, "oxygen_bond_angstrom": 1.275, "share_of_its_oxygens_on_Si": 0.33, "share_of_its_oxygens_on_Hf": 0.33}, "Sr": {"effective_coordination_number": 5.55, "oxygen_bond_angstrom": 2.487, "share_of_its_oxygens_on_Si": 0.14, "share_of_its_oxygens_on_Hf": 0.71}}, "Si_O_Si_bridges": 45, "oxygens_on_one_Si": 6, "O_O_bonds": 0}, "structure_from_the_learned_potentials": {"cell_angstrom": [10.5, 10.5, 30.0], "elements": "O O Si O O Si O Si Si O O O Si O O O O O O O O O O Si O O O O O Si Si O Si Si O O O O Si O O O O Si Si O Si Si Si O O Si Si O Si O O O Si O O O Si O Si O O Si O O O Si O O Hf O O O Hf O Hf O O O O O O Hf O O Hf O O O O O Hf O Hf O Hf O Hf O Hf Hf O Hf Hf Hf O Hf O O Hf O O Hf O Hf O Hf O O O O O O O O Hf Hf O Hf O O O O Hf O Hf O O O Sr O O C O O O O O Sr O Sr C O O C Sr O O C", "tags": "10111001000001111011110001100110010111100010001010000010110100100001101012122121121112211211112112221122221222212121212211221221111211122221121211111111111111111111", "positions_angstrom": [[7.042, 7.492, 11.581], [4.267, 9.809, 8.888], [2.404, 1.397, 12.03], [8.913, 3.616, 11.458], [0.329, 0.626, 14.833], [1.011, 0.326, 6.84], [6.202, 9.382, 6.967], [7.647, 0.121, 12.093], [4.406, 6.244, 7.309], [1.91, 1.123, 5.739], [3.037, 5.492, 7.7], [6.726, 3.792, 5.28], [10.164, 8.204, 6.728], [1.14, 6.488, 10.024], [10.174, 0.733, 16.94], [2.271, 7.644, 12.78], [8.843, 0.444, 13.164], [7.624, 4.59, 7.698], [2.812, 10.433, 12.714], [6.442, 9.73, 12.745], [3.023, 2.739, 12.721], [2.749, 1.137, 10.423], [8.337, 10.475, 7.958], [10.288, 6.881, 9.269], [7.386, 8.302, 9.006], [1.978, 3.991, 9.465], [8.362, 9.686, 10.968], [5.408, 3.419, 7.561], [9.9, 5.67, 8.263], [3.466, 6.519, 12.617], [6.279, 8.049, 12.925], [10.489, 1.35, 7.546], [3.357, 1.663, 6.266], [1.73, 5.11, 10.584], [8.288, 2.269, 6.626], [3.528, 5.369, 13.74], [3.086, 5.596, 11.314], [2.099, 3.776, 15.139], [7.975, 8.182, 10.485], [9.252, 4.658, 5.776], [2.946, 2.609, 7.547], [0.332, 9.541, 6.115], [0.767, 1.442, 12.331], [2.288, 4.052, 7.875], [7.985, 3.82, 6.308], [8.599, 2.178, 9.262], [7.827, 2.776, 10.535], [4.647, 9.438, 7.347], [2.772, 10.26, 9.469], [0.233, 6.815, 6.093], [1.908, 10.267, 8.065], [6.268, 4.406, 8.551], [8.918, 1.454, 7.864], [4.84, 5.424, 5.943], [3.25, 3.756, 14.062], [10.433, 8.205, 8.342], [2.166, 9.147, 10.537], [6.634, 3.768, 10.007], [7.622, 9.087, 7.621], [9.252, 7.189, 10.452], [4.16, 0.255, 6.494], [5.475, 5.844, 8.518], [10.453, 0.372, 13.244], [4.175, 7.852, 7.1], [10.364, 5.351, 6.731], [8.543, 8.26, 6.568], [1.026, 4.237, 6.874], [1.984, 9.118, 12.164], [4.768, 7.471, 12.65], [4.233, 2.712, 5.35], [7.224, 1.564, 11.443], [5.255, 3.833, 5.965], [5.61, 7.686, 20.985], [6.751, 0.734, 24.66], [7.128, 2.469, 20.615], [6.754, 4.234, 24.67], [1.5, 0.732, 24.661], [0.36, 4.289, 20.975], [2.795, 9.474, 24.292], [10.351, 4.376, 16.984], [7.026, 5.978, 20.487], [9.521, 2.482, 22.901], [4.301, 1.896, 16.348], [0.572, 9.752, 19.049], [2.949, 0.695, 20.973], [9.192, 7.734, 24.713], [6.799, 5.98, 22.708], [4.484, 3.975, 19.246], [5.695, 0.68, 21.099], [6.796, 9.484, 22.703], [1.67, 6.012, 20.677], [3.303, 4.378, 17.633], [0.984, 5.923, 18.759], [8.109, 7.661, 20.576], [6.8, 2.49, 22.706], [5.653, 4.217, 21.011], [2.154, 5.798, 17.137], [1.548, 5.978, 22.708], [2.798, 2.478, 24.294], [6.752, 7.735, 24.662], [7.162, 9.448, 20.516], [5.718, 2.354, 19.165], [8.047, 9.48, 24.287], [4.268, 9.476, 22.901], [0.134, 0.732, 23.187], [8.048, 2.48, 24.291], [8.235, 0.757, 20.881], [8.048, 5.981, 24.294], [2.796, 5.976, 24.296], [0.133, 7.731, 23.188], [3.941, 7.728, 24.719], [4.434, 0.66, 19.548], [3.946, 4.226, 24.72], [8.202, 4.255, 20.805], [5.382, 7.728, 23.191], [0.409, 0.804, 21.05], [4.27, 5.978, 22.908], [9.653, 0.731, 19.329], [1.499, 7.728, 24.664], [0.136, 4.231, 23.191], [3.244, 9.573, 19.055], [1.78, 9.465, 20.549], [9.192, 0.728, 24.712], [9.519, 9.482, 22.895], [3.442, 7.178, 17.496], [3.94, 0.723, 24.714], [1.55, 2.488, 22.707], [2.957, 7.544, 20.502], [8.498, 2.499, 18.991], [3.215, 2.24, 19.062], [4.443, 7.87, 19.207], [5.387, 4.23, 23.195], [2.937, 4.337, 20.528], [1.815, 2.446, 20.589], [5.782, 3.563, 16.598], [4.272, 2.481, 22.907], [1.546, 9.479, 22.705], [9.196, 4.229, 24.714], [5.382, 0.728, 23.189], [0.48, 7.702, 21.035], [9.579, 4.151, 19.267], [1.503, 4.231, 24.669], [0.446, 6.237, 15.894], [9.52, 5.981, 22.904], [6.641, 5.764, 16.669], [0.538, 4.322, 11.465], [8.868, 5.533, 15.742], [10.022, 5.337, 16.21], [0.533, 2.514, 19.029], [5.719, 9.469, 19.04], [8.316, 5.673, 18.691], [9.798, 9.336, 15.766], [6.965, 7.534, 14.258], [1.854, 2.215, 16.922], [8.374, 9.766, 18.899], [9.414, 7.428, 14.108], [10.195, 0.007, 15.924], [0.435, 9.373, 12.73], [5.51, 5.925, 18.952], [9.8, 4.497, 11.908], [9.68, 7.819, 18.714], [9.504, 5.349, 12.719], [4.735, 3.312, 14.656], [4.942, 2.884, 15.946]]}, "structure_after_r2SCAN": {"cell_angstrom": [10.5, 10.5, 30.0], "elements": "O O Si O O Si O Si Si O O O Si O O O O O O O O O O Si O O O O O Si Si O Si Si O O O O Si O O O O Si Si O Si Si Si O O Si Si O Si O O O Si O O O Si O Si O O Si O O O Si O O Hf O O O Hf O Hf O O O O O O Hf O O Hf O O O O O Hf O Hf O Hf O Hf O Hf Hf O Hf Hf Hf O Hf O O Hf O O Hf O Hf O Hf O O O O O O O O Hf Hf O Hf O O O O Hf O Hf O O O Sr O O C O O O O O Sr O Sr C O O C Sr O O C", "tags": "10111001000001111011110001100110010111100010001010000010110100100001101012122121121112211211112112221122221222212121212211221221111211122221121211111111111111111111", "positions_angstrom": [[7.063, 7.497, 11.583], [4.267, 9.809, 8.888], [2.404, 1.303, 12.016], [9.083, 3.414, 11.374], [0.342, 0.345, 14.708], [1.011, 0.326, 6.84], [6.202, 9.382, 6.967], [7.598, 0.111, 12.074], [4.406, 6.244, 7.309], [1.91, 1.123, 5.739], [3.037, 5.492, 7.7], [6.726, 3.792, 5.28], [10.164, 8.204, 6.728], [1.13, 6.453, 10.008], [9.978, 0.313, 16.734], [2.257, 7.552, 12.702], [8.83, 0.438, 13.082], [7.624, 4.59, 7.698], [2.786, 10.318, 12.66], [6.399, 9.712, 12.706], [3.069, 2.634, 12.663], [2.741, 1.078, 10.4], [8.337, 10.475, 7.958], [10.288, 6.881, 9.269], [7.386, 8.302, 9.006], [1.92, 3.957, 9.439], [8.309, 9.718, 10.911], [5.408, 3.419, 7.561], [9.9, 5.67, 8.263], [3.476, 6.465, 12.53], [6.216, 8.033, 12.891], [10.489, 1.35, 7.546], [3.357, 1.663, 6.266], [1.724, 5.078, 10.568], [8.288, 2.269, 6.626], [3.561, 5.288, 13.611], [3.105, 5.547, 11.216], [2.05, 3.737, 14.961], [7.976, 8.193, 10.488], [9.252, 4.658, 5.776], [2.946, 2.609, 7.547], [0.332, 9.541, 6.115], [0.778, 1.372, 12.304], [2.288, 4.052, 7.875], [7.985, 3.82, 6.308], [8.599, 2.178, 9.262], [7.819, 2.744, 10.539], [4.647, 9.438, 7.347], [2.769, 10.219, 9.465], [0.233, 6.815, 6.093], [1.908, 10.267, 8.065], [6.268, 4.406, 8.551], [8.918, 1.454, 7.864], [4.84, 5.424, 5.943], [3.271, 3.694, 13.959], [10.433, 8.205, 8.342], [2.198, 9.052, 10.46], [6.669, 3.791, 10.009], [7.622, 9.087, 7.621], [9.258, 7.217, 10.434], [4.16, 0.255, 6.494], [5.475, 5.844, 8.518], [10.43, 0.242, 13.124], [4.175, 7.852, 7.1], [10.364, 5.351, 6.731], [8.543, 8.26, 6.568], [1.026, 4.237, 6.874], [1.953, 9.016, 12.085], [4.74, 7.444, 12.505], [4.233, 2.712, 5.35], [7.161, 1.558, 11.425], [5.255, 3.833, 5.965], [5.491, 6.961, 20.638], [6.649, -0.016, 24.316], [6.998, 1.714, 20.287], [6.652, 3.484, 24.326], [1.398, -0.018, 24.316], [0.241, 3.567, 20.641], [2.693, 8.725, 23.947], [10.077, 3.715, 16.589], [6.889, 5.242, 20.176], [9.419, 1.732, 22.556], [4.049, 1.52, 15.777], [0.449, 9.03, 18.671], [2.836, -0.036, 20.631], [9.09, 6.984, 24.368], [6.697, 5.231, 22.364], [4.387, 3.224, 18.892], [5.592, -0.089, 20.757], [6.694, 8.734, 22.358], [1.573, 5.243, 20.333], [3.005, 3.737, 17.426], [0.852, 5.232, 18.427], [7.976, 6.918, 20.274], [6.698, 1.741, 22.362], [5.536, 3.454, 20.641], [2.031, 5.208, 16.778], [1.446, 5.228, 22.364], [2.696, 1.728, 23.95], [6.65, 6.985, 24.317], [7.032, 8.71, 20.188], [5.59, 1.564, 18.846], [7.945, 8.731, 23.942], [4.166, 8.727, 22.556], [0.032, -0.018, 22.842], [7.946, 1.73, 23.946], [8.124, 0.012, 20.569], [7.946, 5.231, 23.949], [2.694, 5.226, 23.951], [0.031, 6.981, 22.843], [3.839, 6.978, 24.374], [4.302, -0.099, 19.229], [3.844, 3.477, 24.376], [8.081, 3.517, 20.492], [5.28, 6.979, 22.846], [0.31, 0.048, 20.697], [4.168, 5.229, 22.563], [9.517, -0.002, 19.029], [1.397, 6.978, 24.319], [0.035, 3.482, 22.846], [3.107, 8.816, 18.721], [1.64, 8.723, 20.198], [9.09, -0.021, 24.367], [9.417, 8.732, 22.551], [3.463, 6.478, 17.044], [3.838, -0.027, 24.369], [1.448, 1.738, 22.363], [2.841, 6.772, 20.137], [8.363, 1.766, 18.679], [3.093, 1.484, 18.668], [4.318, 7.136, 18.878], [5.285, 3.481, 22.85], [2.826, 3.568, 20.187], [1.713, 1.715, 20.252], [5.527, 2.983, 16.683], [4.17, 1.731, 22.563], [1.444, 8.729, 22.36], [9.094, 3.479, 24.37], [5.28, -0.021, 22.844], [0.379, 6.967, 20.682], [9.422, 3.428, 18.97], [1.401, 3.481, 24.324], [0.124, 5.744, 15.785], [9.418, 5.231, 22.56], [6.382, 5.239, 16.435], [0.608, 4.336, 11.56], [8.6, 4.972, 15.434], [9.747, 4.762, 15.952], [0.402, 1.837, 18.725], [5.595, 8.726, 18.688], [8.138, 4.948, 18.376], [9.704, 9.028, 15.399], [6.811, 7.454, 14.22], [1.676, 1.754, 16.672], [8.257, 9.02, 18.574], [9.178, 7.071, 14.161], [10.094, -0.34, 15.695], [0.379, 9.285, 12.499], [5.354, 5.196, 18.645], [9.809, 4.428, 11.828], [9.567, 7.05, 18.498], [9.342, 5.339, 12.471], [4.748, 3.337, 14.617], [4.766, 2.536, 15.768]]}, "run_times": ["melt and quench of 2 cells with the learned potential PET-MAD, 64 runs (164 atoms): 3,120 to 6,365 s each on 4 vCPUs (AMD EPYC, Intel Xeon).", "r²SCAN relaxation, 126 runs (164 atoms): 110 to 1,113 s each on 16 vCPUs (AMD EPYC, Intel Xeon).", "HSE06 single point, 4 runs (164 atoms): 417 to 576 s each on 16 vCPUs (AMD EPYC)."]}